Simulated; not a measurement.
{"formula": "Mn2VO6", "space_group": "P4_2/mnm", "property": "relaxed structure and formation energy", "method": {"name": "r²SCAN+U (U = 1.7 eV on Mn and 1 eV on V)", "program": "dft", "known_error": "On oxides and halides with a U in our tests, it missed measured formation enthalpies by 0.03 eV per atom and volumes by 1% on average. Its competing phases and elements may have used any of our builds. Put on one zero, their energies agreed within 0.13 meV per atom in nine of ten, but about one magnetic run in fifty ended in another state."}, "notes": ["A learned potential took the relaxation's first steps, and DFT finished it. No distortion of lower symmetry was looked for, except any that an order of spins or orbitals brings, so the crystal may be unstable against one.", "The hull is built from a list of measured and predicted phases of these elements, in the same method. Most of those were relaxed by a learned potential and then loosely by DFT, which in a few left the potential's cell as it was.", "The energies of the metals with a U, and of O₂, F₂ and Cl₂, each have a shift that is fitted to measured formation enthalpies.", "A label such as O1 counts that element's sites, in the structure's order.", "The formation energy is relative to Mn's fitted energy, V's fitted energy and O₂'s fitted energy.", "Our list of phases has no other structure of this formula, so none was compared.", "In our tests on oxides, the gap in r²SCAN with a U missed measured ones by 0.5 eV on average, and was about as often too wide as too narrow.", "r²SCAN+U can choose the wrong magnetic order, or give one to a crystal that really has none."], "caution": "Some of these results are doubtful; see the notes after them.", "values": {"formation_energy_eV_per_atom": -2.068, "energy_above_hull_meV_per_atom": 16, "band_gap_eV": 0.25, "gap_is_direct": false, "least_direct_gap_eV": 0.5, "density_g_per_cm3": 4.99, "volume_Å3_per_atom": 9.5, "magnetic_order": "ferromagnetic", "kind_of_order_is_decided_in_this_method": true, "net_moment_μB_per_formula_unit": 7.0, "dimensions_of_bonding": 3, "is_polar": false, "nearest_neighbours_Å": {"Mn–O": 1.89, "V–O": 1.9}, "neighbours": {"Mn": "6 O (2 at 1.89, 2 at 1.90 and 2 at 1.91 Å) [MnO₆ octahedron, angles 80 to 100°]", "V": "6 O (4 at 1.90 and 2 at 1.91 Å) [VO₆ octahedron, angles 80 to 100°]", "O1": "2 Mn at 1.90 Å and 1 V at 1.91 Å", "O2": "2 Mn at 1.89 and 1.91 Å and 1 V at 1.90 Å"}, "shortest_distances_of_other_pairs_Å": {"Mn–V": 2.9, "Mn–Mn": 2.9}, "lowest_mixture_of_other_formulas": [{"formula": "MnO2", "space_group": "P4_2/mnm", "share_of_atoms": 0.5, "formation_energy_eV_per_atom": -1.836, "structure_is_from": "the Materials Project"}, {"formula": "MnV2O6", "space_group": "C2/m", "share_of_atoms": 0.5, "formation_energy_eV_per_atom": -2.333, "structure_is_from": "the Materials Project"}], "energy_above_that_mixture_meV_per_atom": 16}, "structure": {"cell": {"a": 4.432, "c": 8.703}, "sites": [["Mn", "4e", 0, 0, 0.3331], ["V", "2a", 0, 0, 0], ["O", "4f", 0.305, 0.305, 0], ["O", "8j", 0.3051, 0.3051, 0.3328]], "relaxed_in": "r²SCAN+U (U = 1.7 eV on Mn and 1 eV on V)", "before_relaxation": {"source": "a calculated one from the Alexandria database", "space_group": "P4_2/mnm", "cell": {"a": 4.511, "c": 8.866}, "sites": [["Mn", "4e", 0, 0, 0.3332], ["V", "2a", 0, 0, 0], ["O", "4f", 0.3052, 0.3052, 0], ["O", "8j", 0.3058, 0.3058, 0.3337]]}}, "notes_on_the_results": {"notes": ["Through its 6 O, Mn shares edges with 1 Mn and 1 V, and corners with 4 Mn (Mn–O–Mn 130°) and 4 V. Through its 6 O, V shares edges with 2 Mn, and corners with 8 Mn.", "The relaxed crystal is itself among the listed phases, one from Alexandria.", "The gap depends on the magnetic order: on the k-points of the final runs in r²SCAN+U, an order with opposed spins at +15.6 meV per Mn or V atom has a gap about 0.4 eV wider than the given order's.", "Occupations of the d shells' natural orbitals, out of 1 for each spin, with U = 1.7 eV on Mn and 1 eV on V: Mn, majority 0.99 × 3, 0.54, 0.49 and minority 0.31, 0.28, 0.13, 0.12, 0.09; V, majority 0.87, 0.36, 0.31, 0.27 × 2 and minority 0.30 × 2, 0.18, 0.17, 0.09.", "The electrons with a U may settle in several states, and this is the lowest that a search found in this cell.", "The band gap is indirect, from a point near k = (0.33, 0, 0.19) to Γ. Both edges of the gap belong to the majority spin. The least direct gap within one spin lies at a point near k = (0.24, 0.19, 0.5). Here k is in the reciprocal axes of the conventional cell."]}, "run_times": {"relaxation_and_ground_state": ["The learned potential PET-OMat, first guess at the structure, which DFT may not use (18 atoms): 6 s on 4 vCPUs (Intel Xeon).", "r²SCAN+U single point, 22 runs (18 atoms): from 9 s (36 k-points, spin-polarised, light settings) to 37 s (75 k-points, spin-polarised) on 4 vCPUs (AMD EPYC), summing to 6.8 min.", "r²SCAN+U single point, 19 runs (spin-polarised): from 12 s (36 atoms, 75 k-points, light settings) to 30 s (36 atoms, 144 k-points) on 16 vCPUs (AMD EPYC), summing to 5.6 min.", "r²SCAN+U search for the lowest filling of the orbitals, 2 runs (18 atoms, 18 k-points, spin-polarised, light settings): 11 to 16 s each on 4 vCPUs (AMD EPYC).", "r²SCAN+U relaxation, 4 runs (spin-polarised): from 11 s (18 atoms, 100 k-points, 6 steps) to 32 s (36 atoms, 50 k-points, 6 steps) on 16 vCPUs (AMD EPYC), summing to 87 s.", "r²SCAN+U single point with band energies, 3 runs (18 atoms, 288 k-points, spin-polarised): from 8 s (bands at 10 k-points) to 19 s (bands at 92 k-points) on 16 vCPUs (AMD EPYC), summing to 40 s.", "Together these used 2.5 vCPU-hours."]}}